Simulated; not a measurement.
{"formula": "Au3In2Ga2", "space_group": "C2/m", "property": "relaxed structure and formation energy", "method": {"name": "r²SCAN", "program": "our DFT code", "known_error": "On alloys and other crystals with few anions or none in our tests, it missed measured formation enthalpies by 0.05 eV per atom and volumes by 1.5% on average. Its competing phases and elements may have used any of our builds. Put on one zero, their energies agreed within 0.13 meV per atom in nine of ten, but about one magnetic run in fifty ended in another state."}, "notes": ["The values with spin–orbit coupling rest on a further run, with no atom moved. All the others leave it out. In our tests on six compounds, our DFT code and VASP differed by 0.01 eV per atom on average in the coupling's effect on the formation energy.", "The hull is built from a list of measured and predicted phases of these elements, in the same method. Most of those were relaxed by a learned potential and then loosely by DFT, which in a few left the potential's cell as it was.", "In our tests the cohesive energies of 22 transition metals missed by 0.4 eV per atom on average, and a compound carries its elements' errors in proportion.", "The states at the Fermi level are averaged over about 0.1 eV.", "A label such as Au1 counts that element's sites, in the structure's order.", "The formation energy is relative to fcc Au, tetragonal In and α-Ga.", "Our list of phases has no other structure of this formula, so none was compared."], "values": {"formation_energy_eV_per_atom": -0.18, "energy_above_hull_meV_per_atom": 90, "cohesive_energy_eV_per_atom": 3.14, "band_gap_eV": 0.0, "states_at_fermi_level_per_eV_per_atom": 0.33, "unenhanced_sommerfeld_coefficient_mJ_per_K2_per_mol_of_atoms": 0.78, "density_g_per_cm3": 10.94, "volume_Å3_per_atom": 20.82, "magnetic_order": "none", "formation_energy_with_spin_orbit_eV_per_atom": -0.191, "band_gap_with_spin_orbit_eV": 0.0, "states_at_fermi_level_with_spin_orbit_per_eV_per_atom": 0.32, "dimensions_of_bonding": 3, "is_polar": false, "nearest_neighbours_Å": {"Au–Ga": 2.55, "Au–In": 2.79}, "neighbours": {"Au1": "2 Ga at 2.55 Å, 4 In at 2.79 Å and 2 Au at 3.21 Å", "Au2": "3 Ga (2 at 2.60 and 1 at 2.66 Å), 4 In (2 at 2.84 and 2 at 3.15 Å) and 2 Au at 2.94 and 3.21 Å", "In": "6 Au (2 at 2.79, 2 at 2.84 and 2 at 3.15 Å) and 3 Ga (1 at 3.21 and 2 at 3.41 Å)", "Ga": "4 Au (1 at 2.55, 2 at 2.60 and 1 at 2.66 Å), 2 Ga at 2.96 Å and 3 In (1 at 3.21 and 2 at 3.41 Å)"}, "shortest_distances_of_other_pairs_Å": {"In–In": 3.57}, "lowest_mixture_of_other_formulas": [{"formula": "Au2InGa2", "space_group": "P6_3/mmc", "share_of_atoms": 0.714, "formation_energy_eV_per_atom": -0.266, "structure_is_from": "the Materials Project"}, {"formula": "AuIn", "space_group": "Cmcm", "share_of_atoms": 0.286, "formation_energy_eV_per_atom": -0.28, "structure_is_from": "our own calculations"}], "energy_above_that_mixture_meV_per_atom": 90}, "structure": {"cell": {"a": 12.883, "b": 3.821, "c": 6.776, "beta": 119.07}, "sites": [["Au", "2a", 0, 0, 0], ["Au", "4i", 0.123, 0, 0.6866], ["In", "4i", 0.4218, 0, 0.6567], ["Ga", "4i", 0.2221, 0, 0.1346]], "relaxed_in": "r²SCAN", "before_relaxation": {"source": "a calculated one from the Alexandria database", "space_group": "C2/m", "cell": {"a": 12.471, "b": 3.953, "c": 6.751, "beta": 116.13}, "sites": [["Au", "2a", 0, 0, 0], ["Au", "4i", 0.1207, 0, 0.6815], ["In", "4i", 0.4091, 0, 0.6562], ["Ga", "4i", 0.2276, 0, 0.1354]]}}, "notes_on_the_results": {"notes": ["DFT reaches this structure both by itself and after a learned potential has taken the relaxation's first steps. No distortion of lower symmetry was looked for, except any that an order of spins or orbitals brings, so the crystal may be unstable against one.", "No lower state came from starting with parallel spins."]}, "run_times": {"relaxation_and_ground_state": ["The learned potential PET-MAD, first guess at the structure, which DFT may not use (7 atoms): 13 s on 4 vCPUs (Intel Xeon).", "Our DFT code, r²SCAN single point, 5 runs (7 atoms): from 6 s (60 k-points, spin-polarised) to 16 s (225 k-points, spin-polarised, light settings) on 4 vCPUs, summing to 46 s.", "Our DFT code, r²SCAN single point (7 atoms, 648 k-points): 9 s on 16 vCPUs (AMD EPYC).", "Our DFT code, r²SCAN relaxation, 2 runs (7 atoms): 11 s (288 k-points, 7 steps) and 22 s (648 k-points, 8 steps) on 16 vCPUs (AMD EPYC).", "Our DFT code, r²SCAN relaxation (7 atoms, 108 k-points, 7 steps): 24 s on 4 vCPUs (Intel Xeon).", "Our DFT code, r²SCAN single point with band energies (7 atoms, 300 k-points, bands at 414 k-points): 13 s on 16 vCPUs (AMD EPYC).", "Our DFT code, r²SCAN single point with density of states (7 atoms, 135 k-points, 1,080-point k-mesh for the density of states): 8 s on 16 vCPUs (AMD EPYC).", "Our DFT code, r²SCAN+SOC single point with density of states (7 atoms, 135 k-points, 1,080-point k-mesh for the density of states): 54 s on 16 vCPUs (AMD EPYC).", "Together these used 37 vCPU-minutes."]}}